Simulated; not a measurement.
{"formula": "La2CuZn16", "space_group": "R3m", "property": "relaxed structure and formation energy", "method": {"name": "r²SCAN", "program": "dft", "known_error": "On alloys and other crystals with few anions or none in our tests, it missed measured formation enthalpies by 0.05 eV per atom and volumes by 1.5% on average. Its competing phases and elements may have used any of our builds. Put on one zero, their energies agreed within 0.13 meV per atom in nine of ten, but about one magnetic run in fifty ended in another state."}, "notes": ["A learned potential took the relaxation's first steps, and DFT finished it. No distortion of lower symmetry was looked for, except any that an order of spins or orbitals brings, so the crystal may be unstable against one.", "The hull is built from a list of measured and predicted phases of these elements, in the same method. Most of those were relaxed by a learned potential and then loosely by DFT, which in a few left the potential's cell as it was.", "In our tests the cohesive energies of 22 transition metals missed by 0.4 eV per atom on average, and a compound carries its elements' errors in proportion.", "The states at the Fermi level are averaged over about 0.1 eV.", "A label such as La1 counts that element's sites, in the structure's order.", "The formation energy is relative to double hcp La, fcc Cu and hcp Zn.", "Our list of phases has no other structure of this formula, so none was compared."], "structure": {"cell": {"a": 8.981, "c": 13.179}, "sites": [["La", "3a", 0, 0, 0], ["La", "3a", 0, 0, 0.3256], ["Cu", "3a", 0, 0, 0.5643], ["Zn", "3a", 0, 0, 0.759], ["Zn", "9b", 0.1659, 0.8341, 0.1513], ["Zn", "9b", 0.164, 0.836, 0.4952], ["Zn", "9b", 0.1688, 0.8312, 0.8403], ["Zn", "18c", 0.0479, 0.3812, 0.3282]], "relaxed_in": "r²SCAN", "before_relaxation": {"source": "a guess, made by putting other elements into a known structure and scaling its cell", "space_group": "R3m", "cell": {"a": 8.979, "c": 13.177}, "sites": [["La", "3a", 0, 0, 0], ["La", "3a", 0, 0, 0.3269], ["Cu", "3a", 0, 0, 0.5612], ["Zn", "3a", 0, 0, 0.7664], ["Zn", "9b", 0.1613, 0.8387, 0.1495], ["Zn", "9b", 0.1682, 0.8318, 0.497], ["Zn", "9b", 0.1721, 0.8279, 0.8448], ["Zn", "18c", 0.0362, 0.3692, 0.3301]]}}, "values": {"formation_energy_eV_per_atom": -0.286, "energy_above_hull_meV_per_atom": 18, "cohesive_energy_eV_per_atom": 2.14, "band_gap_eV": 0.0, "states_at_fermi_level_per_eV_per_atom": 0.31, "unenhanced_sommerfeld_coefficient_mJ_per_K2_per_mol_of_atoms": 0.72, "density_g_per_cm3": 7.51, "volume_Å3_per_atom": 16.15, "magnetic_order": "none", "dimensions_of_bonding": 3, "is_polar": true, "nearest_neighbours_Å": {"Zn–Zn": 2.56, "Cu–Zn": 2.57, "La–Cu": 3.15, "La–Zn": 3.18}, "neighbours": {"La1": "19 Zn at 3.18 to 3.47 Å", "La2": "1 Cu at 3.15 Å and 18 Zn at 3.23 to 3.45 Å", "Cu": "13 Zn at 2.57 to 2.87 Å and 1 La at 3.15 Å", "Zn1": "1 Cu at 2.57 Å, 12 Zn (3 at 2.79, 3 at 2.84 and 6 at 2.87 Å) and 1 La at 3.18 Å", "Zn2": "8 Zn at 2.58 to 2.82 Å, 1 Cu at 2.81 Å and 3 La (1 at 3.26, 1 at 3.34 and 1 at 3.45 Å) [distorted icosahedron]", "Zn3": "9 Zn at 2.56 to 2.79 Å, 1 Cu at 2.71 Å and 2 La at 3.39 and 3.47 Å [icosahedron]", "Zn4": "9 Zn at 2.59 to 2.84 Å and 3 La (1 at 3.25, 1 at 3.37 and 1 at 3.43 Å) [distorted icosahedron]", "Zn5": "9 Zn at 2.56 to 2.87 Å, 1 Cu at 2.87 Å and 2 La at 3.23 Å [distorted icosahedron]"}, "lowest_mixture_of_other_formulas": [{"formula": "La3Zn22", "space_group": "I4_1/amd", "share_of_atoms": 0.47, "formation_energy_eV_per_atom": -0.314, "structure_is_from": "the Materials Project"}, {"formula": "LaCu2Zn9", "space_group": "I4_1/amd", "share_of_atoms": 0.316, "formation_energy_eV_per_atom": -0.292, "structure_is_from": "Alexandria"}, {"formula": "La2Zn17", "space_group": "R-3m", "share_of_atoms": 0.214, "formation_energy_eV_per_atom": -0.298, "structure_is_from": "the Materials Project"}], "energy_above_that_mixture_meV_per_atom": 18}, "notes_on_the_results": {"notes": ["No lower state came from starting with parallel spins."]}, "run_times": {"relaxation_and_ground_state": ["The learned potential PET-MAD, first guess at the structure, which DFT may not use (19 atoms): 12 s on 4 vCPUs (Intel Xeon).", "r²SCAN single point, 2 runs (19 atoms): 33 s (112 k-points, light settings) and 34 s (32 k-points, spin-polarised) on 4 vCPUs (Intel Xeon).", "r²SCAN single point, 3 runs (19 atoms): from 12 s to 21 s (both of those: 112 k-points, spin-polarised, light settings) on 16 vCPUs, summing to 52 s.", "r²SCAN relaxation (19 atoms, 175 k-points, 4 steps): 25 s on 16 vCPUs (AMD EPYC).", "r²SCAN single point with band energies (19 atoms, 175 k-points, bands at 98 k-points): 22 s on 16 vCPUs (AMD EPYC).", "Together these used 32 vCPU-minutes."]}}